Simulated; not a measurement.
{"formula": "Li3TaSeS3", "space_group": "R3m", "property": "electric field gradients and quadrupole couplings", "method": {"name": "r²SCAN+rVV10", "program": "dft", "known_error": "In our tests on 74 crystals, 83 quadrupole couplings of various elements lay typically 10% from the measured ones, and within 25% four times in five, though small ones can be far off."}, "notes": ["The gradients are for atoms at rest. Vzz is the tensor's principal value of largest size. A coupling is the size of eQVzz/h, for the isotope's tabulated quadrupole moment Q (Stone, IAEA, INDC(NDS)-0833, 2021).", "Spin–orbit coupling is left out, which can move the gradients at and beside Ta. In our tests it moved some heavy elements' by next to nothing, and Bi's in Bi₂Se₃ by over half.", "The remaining notes are on the crystal's structure and ground state.", "The gap in r²SCAN+rVV10 is typically 20 to 30% too narrow, by our tests."], "structure": {"cell": {"a": 8.664, "c": 10.182}, "sites": [["Li", "9b", 0.1638, 0.8362, 0], ["Ta", "3a", 0, 0, 0.1698], ["Se", "3a", 0, 0, 0.4052], ["S", "9b", 0.1913, 0.8087, 0.7601]], "relaxed_in": "r²SCAN+rVV10", "starting_structure": "a calculated one from the Open Quantum Materials Database"}, "values": {"sites": {"Li": {"Vzz_1e21_V_per_m2": -0.048, "asymmetry": 0.27, "Vzz_axis": "at 36° to its shortest bond (to S)", "isotope": "7Li", "quadrupole_coupling_size_MHz": 0.047, "highest_NQR_line_MHz": 0.024}, "Ta": {"Vzz_1e21_V_per_m2": 2.18, "asymmetry": 0.0, "isotope": "181Ta", "quadrupole_coupling_size_MHz": 167, "highest_NQR_line_MHz": 35.8}, "Se": {"Vzz_1e21_V_per_m2": -2.66, "asymmetry": 0.0}, "S": {"Vzz_1e21_V_per_m2": -1.65, "asymmetry": 0.04, "isotope": "33S", "quadrupole_coupling_size_MHz": 2.77, "highest_NQR_line_MHz": 1.38}}}, "ground_state": {"method": "r²SCAN+rVV10", "program": "dft", "energy_above_hull_meV_per_atom": 87, "magnetic_order": "none"}, "run_times": {"this_property": ["r²SCAN+rVV10 single point with electric field gradients (8 atoms, 196 k-points): 19 s on 4 vCPUs (Intel Xeon)."]}}